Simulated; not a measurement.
{"formula": "C10H10BrF6N2P", "space_group": "P2_1/c", "property": "orbital make-up of the electronic states", "method": {"name": "r²SCAN+rVV10, with Löwdin's projections of the states", "program": "our DFT code", "known_error": "In our tests on 61 crystals, our DFT code and VASP agreed within 0.05 eV on a centre and 1 point on a share nine times in ten, but another choice of orbitals often changes a share by 10 to 60% of itself, and typically moves a centre by 0.1 eV, or by 0.3 for an early metal's d and 0.7 for a metal's p."}, "notes": ["Our DFT code projects the states on free atoms' orbitals, made orthogonal by Löwdin's method, and our own script averages over energy, so counts and shares are approximate.", "A shell's centre is the mean energy of the middle 80% of its filled states, over all its element's atoms, and its marks are the means around their 10% and 90% points. Its count includes its share of the bonds, so a formally empty shell has one too.", "What a shell has below the lowest energy that is counted, as in the 2s bands of N, O and F, is left out, so its count can be short.", "Energies are from the valence-band top, and states are counted down to −12 eV. A shell may have gaps between its marks, so its centre is a mean and needn't be a level. Weight in a distant band can pull a mark far out, and the centre too.", "The shares of the highest filled and the lowest empty state are means over any states that are degenerate with them. Those within 0.3 eV can differ, since a flatter band nearby can outweigh that state.", "The rest of the states lies in shells that aren't named, such as most elements' outer s, or in no orbital, as between the atoms.", "These states are calculated without spin–orbit coupling, which would split Br 4p.", "The remaining notes are on the crystal's structure and ground state.", "In a crystal of molecules, the gap in r²SCAN+rVV10 was typically 35 to 45% narrower than by G₀W₀ in our tests."], "values": {"filled_shells": {"C 2p": {"electrons_per_atom": 2.9, "centre_eV": -4.31, "lower_mark_eV": -9.2, "upper_mark_eV": -0.7}, "H 1s": {"electrons_per_atom": 0.7, "centre_eV": -5.31, "lower_mark_eV": -9.6, "upper_mark_eV": -2.6}, "P 3p": {"electrons_per_atom": 0.8, "centre_eV": -7.12, "lower_mark_eV": -7.3, "upper_mark_eV": -6.9}, "N 2p": {"electrons_per_atom": 3.3, "centre_eV": -4.51, "lower_mark_eV": -9.8, "upper_mark_eV": -0.8}, "Br 4p": {"electrons_per_atom": 4.8, "centre_eV": -1.31, "lower_mark_eV": -5.4, "upper_mark_eV": -0.2}, "F 2p": {"electrons_per_atom": 5.6, "centre_eV": -4.01, "lower_mark_eV": -7.3, "upper_mark_eV": -2.0}}, "shares_within_0.3_eV_of_the_valence_band_top_percent": {"Br 4p": 61, "C 2p": 30, "N 2p": 8, "the rest": 1}, "shares_within_0.3_eV_of_the_conduction_band_bottom_percent": {"C 2p": 69, "N 2p": 25, "Br 4p": 1, "the rest": 5}, "shares_of_the_highest_filled_state_percent": {"Br 4p": 66, "C 2p": 24, "N 2p": 9}, "shares_of_the_lowest_empty_state_percent": {"C 2p": 69, "N 2p": 25, "the rest": 5}}, "structure": {"cell": {"a": 6.688, "b": 10.445, "c": 9.234, "beta": 91.87}, "sites": [["C", "4e", 0.3249, 0.1967, 0.4815], ["C", "4e", 0.3681, 0.0206, 0.3304], ["C", "4e", 0.3825, 0.684, 0.16], ["C", "4e", 0.4518, 0.5679, 0.2156], ["C", "4e", 0.4964, 0.7497, 0.061], ["H", "4e", 0.2399, 0.7217, 0.1926], ["H", "4e", 0.2294, 0.2421, 0.5588], ["H", "4e", 0.3036, 0.5682, 0.791], ["H", "4e", 0.3669, 0.5142, 0.2927], ["H", "4e", 0.4476, 0.6596, 0.516], ["P", "2a", 0, 0, 0], ["N", "4e", 0.2625, 0.0845, 0.4272], ["Br", "2c", 0, 0, 0.5], ["F", "4e", -0.0029, 0.1062, 0.8726], ["F", "4e", 0.0288, 0.6117, 0.3811], ["F", "4e", 0.241, 0.0149, 0.0184]], "relaxed_in": "r²SCAN+rVV10", "starting_structure": "a measured one from the Crystallography Open Database"}, "ground_state": {"method": "r²SCAN+rVV10", "program": "our DFT code", "energy_above_hull_meV_per_atom": 221, "magnetic_order": "none"}, "notes_on_the_results": {"notes": ["The remaining notes are on the crystal's structure and ground state.", "Its volume ends 6% smaller than in the measured structure from which it began. The calculation leaves out thermal and zero-point expansion."]}, "run_times": {"this_property": ["Our DFT code, r²SCAN+rVV10 single point with density of states (60 atoms, 36 k-points, 324-point k-mesh for the density of states): 3.4 min on 16 vCPUs (Intel Xeon)."]}}